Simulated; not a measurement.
{"formula": "ZrNi6Zn5", "space_group": "P2/m", "property": "plasma frequency and Fermi velocity", "method": {"name": "r²SCAN", "program": "The DFT code and BoltzTraP2 26.3.1", "known_error": "In our tests on 28 metals, its plasma frequencies missed the measured ones by 13% in the median and were mostly too high, most of all in the magnets Fe and FeSn, at 1.7 and 2.6 times the measured."}, "notes": ["BoltzTraP2 interpolated the bands from 2896 irreducible k-points. The sums over the Fermi surface are at 300 K, without spin–orbit coupling. The plasma frequency is Drude's, unscreened. All electrons are taken to have one mean free path λ, which isn't calculated. Correlations that make electrons heavier are left out."], "values": {"plasma_frequency_eV": 3.59, "rms_fermi_velocity_1e5_m_per_s": 3.8, "resistivity_times_mean_free_path_1e-16_ohm_m2": 16.4, "lowest_plasma_frequency_eV": 2.5, "highest_plasma_frequency_eV": 4.71, "resistivity_times_mean_free_path_along_best_axis_1e-16_ohm_m2": 10.4, "resistivity_times_mean_free_path_along_worst_axis_1e-16_ohm_m2": 27.2}, "structure": {"cell": {"a": 4.272, "b": 5.522, "c": 6.363, "beta": 98.89}, "sites": [["Zr", "1a", 0, 0, 0], ["Ni", "2j", 0.5, 0.265, 0], ["Ni", "4o", 0.1536, 0.2591, 0.342], ["Zn", "1b", 0, 0.5, 0], ["Zn", "2m", 0.3581, 0, 0.6644], ["Zn", "2n", 0.3472, 0.5, 0.6711]], "relaxed_in": "r²SCAN", "starting_structure": "a calculated one from the Alexandria database"}, "ground_state": {"method": "r²SCAN", "program": "dft", "energy_above_hull_meV_per_atom": 50, "magnetic_order": "none"}, "notes_on_the_results": {"notes": ["The plasma frequency is 4.71 eV at 20° from the normal to the bc plane, 3.20 at 11° from [10−1] and 2.50 along b, with a root mean square of 3.59. On their own k-mesh, these sums have 0.42 states per eV and atom at the Fermi level.", "The resistivity times λ is 10.4 × 10⁻¹⁶ Ω m² at 22° from the normal to the bc plane, 20.0 at 9° from [10−1] and 27.2 along b, with a harmonic mean of 16.4."]}, "run_times": {"this_property": ["r²SCAN single point with band energies, 9 runs (12 atoms, 288 k-points): from 14 s (bands at 158 k-points) to 51 s (bands at 965 k-points) on 16 vCPUs (Intel Xeon), summing to 4.2 min.", "BoltzTraP2, band interpolation and Boltzmann transport, 4 runs (12 atoms, 7 bands): from 3 s (158 irreducible k-points) to 35 s (2,896 irreducible k-points) on 4 vCPUs (AMD EPYC), summing to 47 s.", "Together these used 70 vCPU-minutes."]}}